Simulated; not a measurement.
{"formula": "LaAuOTe", "space_group": "Cmme", "property": "effective masses", "method": {"name": "r²SCAN without spin–orbit coupling or phonons, as the bare bands' conductivity masses, averaged over each edge's carriers at 300 K", "program": "The DFT code and BoltzTraP2 26.3.1", "known_error": "In our tests against HSE06 with spin–orbit coupling, r²SCAN's mean masses were 8% off for the electrons of 12 semiconductors and 13% off for the holes of nine, which were mostly too light."}, "notes": ["A carrier's mass is the harmonic mean over directions.", "The distance to the next band is the least at one k-point, among the states within 0.1 eV of the edge.", "Spin–orbit coupling on its heavy atoms can change the masses markedly.", "Coordinates of k are in the reciprocal axes of the conventional cell.", "The remaining notes are on the crystal's structure and ground state.", "With spin–orbit coupling a gap in r²SCAN is usually too narrow, so it needn't be nearer the real one than the gap without."], "caution": "The crystal's structure or ground state is in some doubt; see the notes after the results.", "structure": {"cell": {"a": 5.969, "b": 6.018, "c": 10.331}, "sites": [["La", "4g", 0, 0.25, 0.3872], ["Au", "4e", 0.25, 0.25, 0], ["O", "4b", 0.25, 0, 0.5], ["Te", "4g", 0, 0.25, 0.7881]], "relaxed_in": "r²SCAN", "starting_structure": "a calculated one from the Open Quantum Materials Database"}, "values": {"electron_mass_mₑ": 0.65, "electron_masses_by_direction_mₑ": {"along a": 0.39, "along c": 0.7, "along b": 1.6}, "electron_density_of_states_mass_mₑ": 1.2, "effective_density_of_conduction_states_at_300_K_per_cm3": 3.2e+19, "conduction_bottom_at": "near k = (0.81, 0, 0)", "distance_to_the_next_conduction_band_eV": 0.69, "hole_mass_mₑ": 0.36, "hole_masses_by_direction_mₑ": {"along a": 0.22, "along b": 0.33, "along c": 1.8}, "hole_density_of_states_mass_mₑ": 0.46, "effective_density_of_valence_states_at_300_K_per_cm3": 7.8e+18, "valence_top_at": "zone-boundary point k = (0, 0, 0.5)", "distance_to_the_next_valence_band_eV": 0.43}, "ground_state": {"method": "r²SCAN", "program": "dft", "energy_above_hull_meV_per_atom": 51, "magnetic_order": "none"}, "notes_on_the_results": {"notes": ["The remaining notes are on the crystal's structure and ground state.", "The crystal's relaxation began in space group Pba2 with 16 atoms in the primitive cell, and ended within 0.03 Å of the higher symmetry of space group Cmme.", "Without spin–orbit coupling, a narrow gap in r²SCAN of a compound of Sb, Te, Hg or Tl can be too wide as well as too narrow."]}, "run_times": {"this_property": ["r²SCAN single point with band energies (8 atoms, 144 k-points, bands at 62 k-points): 24 s on 4 vCPUs (Intel Xeon).", "r²SCAN single point with band energies, 5 runs (8 atoms, 144 k-points): from 7 s (bands at 252 k-points) to 15 s (bands at 254 k-points) on 16 vCPUs, summing to 51 s.", "BoltzTraP2, band interpolation and Boltzmann transport (8 atoms, 3 bands, 745 irreducible k-points): 24 s on 4 vCPUs (AMD EPYC).", "Together these used 17 vCPU-minutes."]}}